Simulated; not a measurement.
{"material": "amorphous Ge₂₃Te₄₀Se₃₇", "nominal_atomic_percent": {"Ge": 23.0, "Se": 37.0, "Te": 40.0}, "how_its_cells_were_made": "A learned potential (a NEP) cooled 6 melts of about 100 atoms (starting temperature 1200 K) at 0.7 K/ps, under 0.3 GPa, and another, PET-MAD, annealed them. VASP, in r²SCAN+rVV10 without spin, then relaxed each glass's atoms and volume at 0 K. The melts were cooled under a load, which was chosen to bring six trial glasses near their measured densities. So fast a quench leaves more disorder than a real glass has, and the composition may really crystallise or unmix.", "cell": "Number 4 of 6. One cell's values scatter about the glass's.", "atoms_in_the_cell": {"Ge": 23, "Se": 37, "Te": 40}, "structure": {"method": "A learned potential's quench, last relaxed in r²SCAN+rVV10 by our DFT code.", "cubic_cell_side_angstrom": 14.989, "positions_angstrom": {"Ge": [[14.02, 13.13, 3.18], [8.42, 9.94, 14.83], [9.94, 9.01, 3.03], [12.32, 13.44, 11.24], [1.13, 1.32, 8.15], [0.78, 12.86, 12.23], [6.22, 11.39, 12.19], [14.85, 3.45, 6.3], [11.31, 8.24, 6.39], [5.38, 5.98, 3.07], [1.61, 13.78, 0.81], [8.4, 13.34, 5.41], [6.37, 5.62, 10.1], [6.9, 3.1, 1.36], [13.46, 9.54, 3.62], [6.16, 0.14, 3.47], [0.67, 4.89, 9.56], [1.95, 8.8, 4.32], [4.34, 13.44, 10.9], [8.02, 8.81, 10.26], [9.24, 6.51, 8.54], [3.59, 1.61, 1.68], [8.19, 6.41, 0.84]], "Se": [[2.18, 6.56, 5.17], [14.16, 6.01, 11.04], [4.17, 11.05, 11.07], [2.77, 5.98, 9.47], [2.14, 2.78, 6.51], [4.67, 3.4, 0.51], [2.47, 14.52, 11.84], [7.73, 8.28, 7.95], [1.4, 13.14, 3.09], [13.89, 1.51, 7.32], [12.69, 13.05, 1.3], [11.63, 9.44, 8.51], [6.28, 13.75, 12.29], [11.93, 9.45, 1.82], [6.12, 10.08, 14.14], [9.9, 9.79, 5.3], [6.32, 7.65, 11.4], [13.29, 7.77, 5.2], [13.25, 0.16, 4.24], [14.34, 5.33, 7.61], [5.87, 6.85, 0.86], [8.64, 4.86, 10.15], [8.45, 4.22, 14.92], [7.4, 0.49, 5.45], [14.4, 3.76, 4.02], [4.3, 1.54, 3.92], [9.89, 13.02, 3.55], [1.31, 2.13, 2.0], [13.47, 11.53, 4.88], [14.1, 14.56, 12.41], [10.57, 5.97, 6.69], [3.91, 14.51, 0.57], [8.07, 10.22, 2.17], [1.45, 10.34, 6.05], [9.38, 7.81, 14.3], [0.46, 8.97, 2.47], [8.13, 11.08, 10.79]], "Te": [[5.78, 7.97, 4.66], [12.31, 4.34, 10.31], [7.19, 2.33, 11.87], [1.82, 13.81, 7.98], [12.29, 2.68, 14.31], [6.51, 11.6, 5.26], [3.37, 9.83, 7.64], [10.5, 0.57, 13.94], [10.38, 2.31, 4.64], [11.93, 4.36, 3.72], [5.07, 3.99, 11.65], [1.63, 4.62, 13.63], [3.0, 6.98, 13.92], [10.52, 0.34, 11.13], [10.68, 7.91, 10.3], [9.87, 11.99, 14.17], [1.26, 11.61, 14.46], [7.59, 0.62, 1.33], [2.83, 5.41, 3.01], [4.5, 14.22, 8.39], [14.89, 11.12, 10.52], [5.19, 2.67, 8.06], [0.98, 8.4, 12.67], [13.14, 13.05, 8.8], [13.81, 7.78, 14.31], [11.05, 14.8, 7.88], [5.27, 12.72, 3.05], [14.64, 5.31, 0.37], [9.23, 6.52, 3.24], [7.3, 1.32, 9.18], [4.12, 9.38, 3.04], [0.22, 0.87, 0.07], [1.23, 2.51, 10.47], [10.99, 4.48, 12.69], [5.9, 5.29, 7.52], [11.23, 0.11, 2.73], [1.93, 8.42, 9.51], [11.98, 11.12, 12.49], [9.08, 12.9, 7.84], [7.07, 4.09, 3.74]]}}, "density": {"method": "The volume that VASP's r²SCAN+rVV10 gave after the learned potential's quench.", "known_error": "It was about 4% under the measured density in 32 chalcogenide glasses and films.", "g_per_cm3": 4.78}, "thermal_conductivity": {"method": "Calculated by the harmonic theory of Allen and Feldman, in r²SCAN+rVV10 without spin, by our plane-wave PAW DFT code. That relaxed the cell's atoms again at its volume, to 0.003 eV/Å, and found its force constants by perturbation theory, at 300 eV and Γ. They were interpolated to 4×4×4 wavevectors, with the long-ranged forces of the Born charges. A mode's diffusivity sums its couplings to the others by the heat flux, and we gave that sum's delta function a Gaussian's standard deviation of 0.33 meV, which is four spacings of the lower half of the modes. The modes have Bose–Einstein statistics, and the structure is frozen at every temperature. Anharmonicity, the long free paths of sound waves, any electrons' heat and a film's interfaces are left out.", "known_error": "It usually reads low, and it failed its check on changes. For about 35 chalcogenide glasses and films at room temperature, it gave a median of about 0.75 of the measured value, and 0.6 to 1.15 for eight in ten. Most bulk selenides read about 0.7, as did Ge₂Sb₂Te₅, the best-measured film, while one laboratory's films and two Te-rich glasses mostly read high. It followed the changes among bulk Ge–Ga–Se glasses, but among like tellurides it did worse than assuming none. Other temperatures are unchecked, and many such glasses soften or crystallise below 600 K.", "at_300_k_w_per_m_k": 0.113, "along_x_y_and_z_at_300_k_w_per_m_k": [0.127, 0.118, 0.0932], "by_temperature_w_per_m_k": {"100 K": 0.104, "150 K": 0.109, "200 K": 0.111, "250 K": 0.112, "300 K": 0.113, "400 K": 0.113, "500 K": 0.114, "600 K": 0.114}}, "dielectric_response": {"method": "Perturbation theory in r²SCAN+rVV10 by our DFT code, on one shifted k-point, with the ions' part from the harmonic modes at Γ. One soft mode can dominate that part in a cell.", "known_error": "These weren't checked against measurements, and defect levels in a quenched cell's gap can inflate them. In 99 chalcogenide cells the electronic constant was a median 6% above that of a method in VASP, and the static one 9%.", "electronic_dielectric_constant": 8.85, "static_dielectric_constant": 12.2, "mean_born_charges_e": {"Ge": 2.4, "Se": -1.35, "Te": -0.13}}, "run_times": ["r²SCAN+rVV10 relaxation, perturbation theory with a field and Allen–Feldman sums in our DFT code (100 atoms): 2,838 s on 16 vCPUs (AMD EPYC)."]}